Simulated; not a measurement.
{"series": "surface segregation, as the face changes (dopant: C; its sublattice: anion sites; crystal: InP; cover: none)", "what_changes": "the face", "about": "These values are gathered from the members' own records, and the series may have further members that aren't given here. A pair of members is compared in the methods that have both. The methods disagree on it if two put it in opposite orders, each by more than any stated margin, and it's otherwise too close to tell if one is within that margin. Signs are counted likewise. A percentage is null where the mean size is within the margin. Agreement between methods doesn't show that they're right.", "quantities": [{"quantity": "the segregation energy from a deep layer to the lowest site in the outermost layer of the atoms that it replaces, with any cover left in place, in eV", "methods_and_checks": ["Plane-wave PAW DFT on slabs in the DFT code, with no zero-point terms. The structures were relaxed with r²SCAN+rVV10, and any other method is a single point on those. This sort of step missed our check against measurements. Against 6 measured segregation enthalpies on Si(001) and Ge(001), r²SCAN+rVV10 was off by 0.29 eV on average (53% of their mean size), and too low in 4. On the same structures the error was 0.30 eV (53%) in HSE06-D3(BJ), 0.26 eV (47%) in rev-vdW-DF2, 0.28 eV (51%) in RPBE. Of 9 differences over 0.3 eV between those cases, r²SCAN+rVV10 had the right sign in 8, and was off by 0.39 eV (72%) on average. The references are all one laboratory's, from growth that may not have reached equilibrium, and no compound was checked. RPBE has no dispersion term, so can put a state that dispersion binds, as it does a large adsorbed molecule, far too high. The methods' agreement is therefore also counted without it. "], "members": [{"member": "(001)-2×4 with mixed dimers", "note": "Its own record lists a doubt. The program warned of one of its states in HSE06-D3(BJ).", "r²SCAN+rVV10": 0.39, "HSE06-D3(BJ)": 0.16, "rev-vdW-DF2": 0.58, "RPBE": 0.46}, {"member": "(110)", "note": "The program warned of one of its states in HSE06-D3(BJ).", "r²SCAN+rVV10": -0.16, "HSE06-D3(BJ)": -0.49, "rev-vdW-DF2": 0.17, "RPBE": 0.04}, {"member": "(111)A-2×2", "note": "Its own record lists a doubt. The program warned of one of its states in HSE06-D3(BJ), rev-vdW-DF2 and RPBE.", "r²SCAN+rVV10": 0.14, "HSE06-D3(BJ)": 0.13, "rev-vdW-DF2": 0.13, "RPBE": 0.02}], "agreement": {"margin": 0.03, "all methods but RPBE": {"on_each_member's_sign": {"agree": 2, "disagree": 1}, "on_each_pair's_order": {"agree": 1, "disagree": 1, "too_close_to_tell": 1}}, "all methods": {"on_each_member's_sign": {"agree": 1, "disagree": 1, "too_close_to_tell": 1}, "on_each_pair's_order": {"agree": 1, "disagree": 1, "too_close_to_tell": 1}}, "HSE06-D3(BJ) against r²SCAN+rVV10": {"on_each_member's_sign": {"agree": 3, "disagree": 0}, "on_each_pair's_order": {"agree": 2, "disagree": 0, "too_close_to_tell": 1}, "mean_difference": -0.19, "mean_absolute_difference_as_percent_of_the_mean_size": 82.6, "mean_absolute_difference_in_changes_between_members_as_percent_of_their_mean_size": 58.2}, "rev-vdW-DF2 against r²SCAN+rVV10": {"on_each_member's_sign": {"agree": 2, "disagree": 1}, "on_each_pair's_order": {"agree": 2, "disagree": 1}, "mean_difference": 0.17, "mean_absolute_difference_as_percent_of_the_mean_size": 76.8, "mean_absolute_difference_in_changes_between_members_as_percent_of_their_mean_size": 61.8}, "RPBE against r²SCAN+rVV10": {"on_each_member's_sign": {"agree": 1, "disagree": 1, "too_close_to_tell": 1}, "on_each_pair's_order": {"agree": 2, "disagree": 0, "too_close_to_tell": 1}, "mean_difference": 0.05, "mean_absolute_difference_as_percent_of_the_mean_size": 56.5, "mean_absolute_difference_in_changes_between_members_as_percent_of_their_mean_size": 58.2}}}, {"quantity": "the segregation energy from a deep layer to the lowest site in the second outermost layer of the atoms that it replaces, with any cover left in place, in eV", "methods_and_checks": ["Plane-wave PAW DFT on slabs in the DFT code, with no zero-point terms. The structures were relaxed with r²SCAN+rVV10, and any other method is a single point on those. This sort of step missed our check against measurements. Against 6 measured segregation enthalpies on Si(001) and Ge(001), r²SCAN+rVV10 was off by 0.29 eV on average (53% of their mean size), and too low in 4. On the same structures the error was 0.30 eV (53%) in HSE06-D3(BJ), 0.26 eV (47%) in rev-vdW-DF2, 0.28 eV (51%) in RPBE. Of 9 differences over 0.3 eV between those cases, r²SCAN+rVV10 had the right sign in 8, and was off by 0.39 eV (72%) on average. The references are all one laboratory's, from growth that may not have reached equilibrium, and no compound was checked. RPBE has no dispersion term, so can put a state that dispersion binds, as it does a large adsorbed molecule, far too high. The methods' agreement is therefore also counted without it. "], "members": [{"member": "(001)-2×4 with mixed dimers", "note": "Its own record lists a doubt. The program warned of one of its states in HSE06-D3(BJ).", "r²SCAN+rVV10": -0.15, "HSE06-D3(BJ)": -0.3, "rev-vdW-DF2": -0.01, "RPBE": -0.13}, {"member": "(110)", "note": "The program warned of one of its states in HSE06-D3(BJ).", "r²SCAN+rVV10": -0.11, "HSE06-D3(BJ)": -0.15, "rev-vdW-DF2": -0.05, "RPBE": -0.07}, {"member": "(111)A-2×2", "note": "Its own record lists a doubt. The program warned of one of its states in HSE06-D3(BJ).", "r²SCAN+rVV10": 0.11, "HSE06-D3(BJ)": 0.12, "rev-vdW-DF2": 0.11, "RPBE": 0.09}], "agreement": {"margin": 0.03, "all methods but RPBE": {"on_each_member's_sign": {"agree": 2, "disagree": 0, "too_close_to_tell": 1}, "on_each_pair's_order": {"agree": 2, "disagree": 1}}, "all methods": {"on_each_member's_sign": {"agree": 2, "disagree": 0, "too_close_to_tell": 1}, "on_each_pair's_order": {"agree": 2, "disagree": 1}}, "HSE06-D3(BJ) against r²SCAN+rVV10": {"on_each_member's_sign": {"agree": 3, "disagree": 0}, "on_each_pair's_order": {"agree": 3, "disagree": 0}, "mean_difference": -0.06, "mean_absolute_difference_as_percent_of_the_mean_size": 54.1, "mean_absolute_difference_in_changes_between_members_as_percent_of_their_mean_size": 61.5}, "rev-vdW-DF2 against r²SCAN+rVV10": {"on_each_member's_sign": {"agree": 2, "disagree": 0, "too_close_to_tell": 1}, "on_each_pair's_order": {"agree": 2, "disagree": 1}, "mean_difference": 0.0667, "mean_absolute_difference_as_percent_of_the_mean_size": 54.1, "mean_absolute_difference_in_changes_between_members_as_percent_of_their_mean_size": 53.8}, "RPBE against r²SCAN+rVV10": {"on_each_member's_sign": {"agree": 3, "disagree": 0}, "on_each_pair's_order": {"agree": 3, "disagree": 0}, "mean_difference": 0.0133, "mean_absolute_difference_as_percent_of_the_mean_size": 21.6, "mean_absolute_difference_in_changes_between_members_as_percent_of_their_mean_size": 23.1}}}]}